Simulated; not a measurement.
{"step": "SiH2I2* → SiH2I* + I*", "covered_by": "I*, 6 in the cell, or 5.1 a nm²", "face": "CoSi(100)", "about": "Part of a network of reactions for the thermal atomic layer deposition of CoSi on itself. The slab was cut from the crystal at rev-vdW-DF2's lattice (a = 4.419 Å), and is 7.5 Å thick, with its lowest 50% of atoms held and Co and Si outermost. In rev-vdW-DF2 it had the lowest surface energy, by only 1 to 3%, of 29 endings of 6 low-index faces that aren't polar, each in its smallest cell, at chemical potentials midway between those of the film's equilibria with its two neighbouring solids. In rev-vdW-DF2's tests of this slab with Cl, CO and an adatom, a finer k-mesh than the energies' moved an energy of adsorption by up to 0.008 eV (0.5%), a wider cell (where the site was the same) by 0.005 eV (0.3%), and more held layers by 0.01 eV (0.7%), where the percentages are of those energies' mean size. The clean slab has no moment in rev-vdW-DF2, but r²SCAN+rVV10 has a magnetic state that is 20 meV an atom lower, which isn't used.", "method": "Plane-wave PAW DFT in our DFT code. rev-vdW-DF2 made the structures and vibrations, from starts that learned potentials proposed, and r²SCAN+rVV10, optB88-vdW and RPBE are single points on those structures. optB88-vdW is close kin to rev-vdW-DF2, so their agreement shows little. RPBE has no dispersion, so it binds large fragments too weakly, to the slab and to each other. A star marks what is adsorbed. Energies are electronic, with no zero-point energy unless they say so. PET-MAD ran with D3 dispersion. The slab is Co48Si48, with its lowest 48 atoms held, in a cell of 1.17 nm² by 25 Å, with a dipole correction. Its k-mesh is 2×2 shifted for structures and 3×3 for energies, which are extrapolated from a Gaussian smearing of 0.2 eV. Each energy had a search for lower electronic states. rev-vdW-DF2's also tested for a magnet, and the other methods have spin only where it found one. In a bond or a structure the slab's atoms are marked (s) and the layer's (l), and z is from the slab's highest atom under the layer alone. Atoms count as bonded within 1.22 times the sum of their covalent radii plus 0.1 Å, and hollows of different stacking aren't told apart. Wavenumbers are with the slab held still, so by the reduced mass the stretch of a bond to one of its atoms is too low, by up to about half where that atom is much the lighter. The layer is held still too, so the stretch of a heavy atom's bond to one of its light atoms can be several times too low. The layer's copies are spectators, and whatever the equation names is added to them. Every structure has that same count, which stay whole on the slab but are arranged anew, and its energy is taken against the layer alone, as its own search arranged it, which needn't be the lowest way. What is added can squeeze the spectators into the rest of a small cell, which can cost more than on a wide face at this coverage. Only a metal atom that is added, bare or in a complex, may bond to spectators, and not if one of its ligands is their like. Any other bond to one counts as another species, and so as another step. Whether such a layer would form, or last at a process's temperature, isn't tested here. Each reactant and product is at its lowest found, in a cell of its own with the whole layer. But SiH2I2* was sought by landing the free molecule, so a lower form may lie behind a barrier. A path may pass through such a form, and the values still count from the given one.", "the_layer_alone_in_rev-vdW-DF2": {"copies_by_their_bonds": {"I to 1 Co and 1 Si": 6}}, "search": "The learned potential PET-MAD began 36 scans and 80 guesses with the bonds half made, tried tops in 112 further arrangements of the spectators, and refined the lowest. DFT tried 2 of its lowest paths, and a lower one may exist. Moves between sites, of the spectators too, are taken to be faster than the step.", "known_errors": ["Against 15 barriers of small molecules on Ru, Rh, Ir and NiAl, derived from measurements (three are those of functionals that match molecular beams, one of them RPBE), the mean absolute error was 0.41 eV (46% of the mean size) in rev-vdW-DF2, 0.50 (55%) in r²SCAN+rVV10, 0.35 (39%) in optB88-vdW and 0.16 (18%) in RPBE. On average rev-vdW-DF2 put the 7 from the gas 0.56 eV (77%) too low, the 5 splittings on the surface 0.29 eV (31%) too low and the 3 recombinations 0.28 eV (22%) too high. In rev-vdW-DF2, 29 differences between them of over 0.2 eV (0.87 on average) were 58% off, and 86% had the right sign. So rev-vdW-DF2 missed our pass mark (0.2 eV and 25%, with differences under 50% off and 85% right in sign). RPBE met it. Trends between faces are barely tested. No measured case had a halogen, a precursor or a large ligand, or was on Mo or a silicide.", "That check is of clean faces. Among spectators only two values were checked, water's binding among O on Ru and CO's barrier to burning among O on Rh (with 0.44 of a layer, against the measured 0.5), and the mean absolute error was 0.18 eV (20% of the mean size) in rev-vdW-DF2, 0.33 (37%) in r²SCAN+rVV10, 0.18 (21%) in optB88-vdW and 0.27 (30%) in RPBE. These are too few for a pass.", "A lower arrangement may exist. A fragment that is no step's reactant has seldom had such a start.", "Of 161 random states and tops on covered faces, a search twice as long from another seed found one lower by over 0.1 eV for 29 (18%), by 1.12 eV at most, and only a higher one for 25. It found one for 1 of the 2 that had none.", "In 14 random cases with no spin in the narrower cells, VASP's r²SCAN+rVV10 gave the saddles' heights over their two ends within 0.008 eV of this program's on average (1.0% of their mean size), and 0.04 eV at worst."], "outcome": "On the lowest proposed path DFT couldn't converge this step's saddle, so the barrier is only an estimate, which may be too high or too low. The top is no stationary point: DFT relaxed it with its reacting coordinates held where PET-MAD's path was highest, and with springs on any other bond within the adsorbate that was about to part. ", "top_above_the_reactants_eV": {"clean": {"rev-vdW-DF2": 0.1, "r²SCAN+rVV10": 0.14, "optB88-vdW": 0.09, "RPBE": 0.12}}, "top_above_the_free_molecule_eV": {"clean": {"rev-vdW-DF2": -2.4, "r²SCAN+rVV10": -2.6, "optB88-vdW": -2.3, "RPBE": -1.1}}, "top_above_the_products_eV": {"clean": {"rev-vdW-DF2": 0.57, "r²SCAN+rVV10": 0.72, "optB88-vdW": 0.49, "RPBE": 0.61}}, "reaction_energy_eV": {"covered": {"rev-vdW-DF2": 0.76, "r²SCAN+rVV10": 0.78, "optB88-vdW": 1.17, "RPBE": 2.28, "range": "1.52 eV, 122% of their mean size (0.41 eV without RPBE)", "signs": "agree"}, "clean": {"rev-vdW-DF2": -0.47, "r²SCAN+rVV10": -0.58, "optB88-vdW": -0.39, "RPBE": -0.49}}, "in_rev-vdW-DF2": {"apart": {"SiH2I2*": "it lies clear of the slab", "I*": "I to 1 Co and 1 Si", "SiH2I*": "Si to 2 Co and 2 Si; H to 1 Co"}, "at_the_top": {"bonds_to_the_slab_Å": {"Si2–Co(s)": [2.16], "H4–Co(s)": [1.61], "I5–Co(s)": [2.51]}, "own_bonds_Å": {"I1–Si2": 2.46, "Si2–H3": 1.48, "Si2–H4": 1.71}, "bader_charge_e": -0.01, "bader_charges_e": {"I1": -0.44, "Si2": 1.69, "H3": -0.62, "H4": -0.38, "I5": -0.26}, "work_function_eV": {"the_layer_alone": 5.25, "with_it": 5.03}, "wavenumbers_cm-1": "15 30 61 65 76 123 157 240 384 467 523 776 908 1561 2181", "to_the_nearest_spectators_Å": ["Si2–I(l) 3.46", "H4–I(l) 3.57", "I5–I(l) 3.66"]}}, "notes": ["SiH2I2* is bound differently on the clean face (I to 1 Co; Si to 1 Co and 1 Si; H to 1 Co; I to 1 Co and 1 Si), so the two faces' values are of unlike states.", "In RPBE the reactant lies above the free molecule at this structure, so barriers and rates from that state mean little there."], "doubts": ["The barrier to getting through the layer from the gas has no estimate here, and may be what limits this step.", "Some of these results are doubtful; see the notes after them."], "notes_on_the_results": {"doubts": ["On PET-MAD 9 of 56 starts of SiH2I2* broke up, so it may split where it reaches the slab, as most of those starts put it in a ready hole in the layer. Its state is only the lowest that stayed whole.", "In rev-vdW-DF2 1 of 4 starts of SiH2I2* on the clean face didn't stay as they were. The lowest of those became SiHI2* + H*, 0.06 eV below the given state, which may be short-lived.", "On PET-MAD 35 of 112 starts of SiH2I2* on the clean face broke up, so it may split as it lands. Its state is only the lowest that stayed whole."]}, "run_times": ["a search for a fragment's layers with the learned potential PET-MAD (108 atoms): 1,968 s on 16 vCPUs (AMD EPYC).", "anneals by molecular dynamics, and relaxations with a learned potential, and not DFT (102 atoms): 133 s on one shared H100.", "relaxations with a learned potential, and not DFT (102 atoms): 2 s on one shared H100.", "rev-vdW-DF2 relaxation of a slab in our DFT code, 5 runs (102 atoms): 78 to 521 s each on 16 vCPUs (AMD EPYC, Intel Xeon).", "rev-vdW-DF2 single point on a slab in our DFT code, with a search for lower electronic states, 4 runs (102 to 107 atoms): 61 to 616 s each on 16 vCPUs (AMD EPYC, Intel Xeon).", "a search for a fragment's poses with the learned potential PET-MAD (101 atoms): 1,307 s on 16 vCPUs (AMD EPYC).", "a search for a step's saddles with the learned potential PET-MAD, 2 runs (101 to 107 atoms): 825 to 5,493 s each on 16 vCPUs (AMD EPYC).", "a search for a fragment's poses among spectators with the learned potential PET-MAD (107 atoms): 1,231 s on 16 vCPUs (Intel Xeon).", "rev-vdW-DF2 search for a saddle and its ends in our DFT code, with the learned potential PET-MAD choosing the steps (107 atoms): 1,026 s on 16 vCPUs (AMD EPYC).", "r²SCAN+rVV10 single point on a slab in our DFT code, with a search for lower electronic states, 2 runs (102 to 107 atoms): 188 to 266 s each on 16 vCPUs (AMD EPYC).", "optB88-vdW single point on a slab in our DFT code, with a search for lower electronic states, 2 runs (102 to 107 atoms): 49 to 50 s each on 16 vCPUs (AMD EPYC).", "RPBE single point on a slab in our DFT code, with a search for lower electronic states, 2 runs (102 to 107 atoms): 47 to 110 s each on 16 vCPUs (AMD EPYC, Intel Xeon).", "rev-vdW-DF2 force constants of an adsorbate by finite differences in our DFT code (107 atoms): 1,178 s on 16 vCPUs (Intel Xeon)."]}